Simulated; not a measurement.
{"material": "bilayer La₂I₅", "family": "bilayers of layered halides, oxides and other crystals", "design": {"layer": "La2I5"}, "joint": "bilayer La₂I₅", "method": "Two layers in vacuum, at 0 K, with their atoms and lattice relaxed in r²SCAN+rVV10 (PAW, 500 eV, and 700 eV for the lattice). They are also pressed up to 1.2 Å closer and relaxed again, and the lower minimum is kept. Stiffnesses are those between the layers' centres of mass, with each plane of atoms free to move as a whole, and that for shear is the mean of two directions. The parted layers keep the joint's lattice. Where a crystal has two unlike gaps that alternate, only one is calculated. Band gaps are found on a k-mesh, where any spin–orbit shift is r²SCAN's, and any shift to HSE06 is interpolated from a mesh that may be coarser. Energies and forces have no spin–orbit coupling or dipole correction. No other stacking, magnetic order or charge-density wave is sought.", "check_against_measurements": {"summary": "The gap was compared with those of 43 bulk crystals (Crystallography Open Database), 36 of them with halogens outermost. On the 40 that gave a value it was 0.02 Å too wide on average, and 0.11 Å off in a change between two of them, against 1.0 Å for predicting none. Only three had gaps under 2 Å, which came out about 0.16 Å too narrow, and without them the error is 0.09 Å against 0.46. All but one had at most 8 atoms in a layer's cell, as only half of the list does. The comparison leaves out hydroxides, which are unchecked, and five layers with pnictogens outermost that had been compared earlier, one of which was 1.1 Å wider than its bulk crystal. The stiffnesses were compared with 13 crystals' each, nearly all from a bulk crystal's elastic constants or vibrations, which needn't be a bilayer's. A change in the shear stiffness was off by a factor of 2.3, against 2.7 for predicting none, and one in the normal stiffness by a factor of 2.6, which is no better than predicting none. Without that same pnictogen the factors are 1.5 and 1.9. The work of separation is unchecked.", "properties": {"gap between the layers": {"bar": "met", "least_change_taken_as_resolved": "0.35 Å"}}, "failed": {"normal stiffness": "an error in a change of 0.96 in the logarithm, against a bar of 0.25 and 0.88 for predicting no change"}}, "caution": "Some of these results are doubtful; see the notes after them.", "start": "The layers began as they lie in a library's structure of the crystal, in space group 11, which a learned potential had relaxed. Their gap began at 1.99 Å. Once relaxed, they were pressed 0.6 Å closer and relaxed again, which led to the same energy, within 0.002 J/m².", "spins": "The spins began parallel. In one layer as it began, they lower the cell's energy by 0.43 eV. The cell's moment is 4.00 μB.", "k_mesh": [12, 4], "values": {"normal_stiffness_GPa_per_nm": 36.1, "breathing_mode_per_cm": 22.4, "breathing_mode_share_of_rigid_motion": 0.99, "shear_stiffness_GPa_per_nm": 15.0, "shear_modes_per_cm": [13.5, 15.2], "gap_between_outermost_nuclei_angstrom": 1.748, "nearest_atoms": "I–I", "nearest_distance_angstrom": 4.04, "work_of_separation_J_per_m2": 0.22, "rigid_pull_angstrom_and_J_per_m2": [[-0.3625, 0.0387], [-0.1825, 0.0081], [-0.0025, 0.0], [0.1775, 0.0054], [0.3575, 0.0184], [0.5375, 0.0354], [0.7175, 0.054], [0.8975, 0.0726], [1.0775, 0.0903]], "one_layer_as_it_lies_in_the_joint": {"method": "HSE06 without spin–orbit coupling", "band_gap_eV": 0.74}, "bilayer": {"method": "r²SCAN+rVV10, as HSE06 gave no result, without spin–orbit coupling", "band_gap_eV": 0.34}}, "structure_before_relaxing": {"lattice_angstrom": [[4.458, 0.0, 0.0], [0.0, 17.1274, 0.0], [0.0, 0.0, 29.16]], "symbols": ["La", "La", "I", "I", "I", "I", "I", "I", "I", "La", "La", "I", "I", "I", "La", "La", "I", "I", "I", "I", "I", "I", "I", "La", "La", "I", "I", "I"], "positions_angstrom": [[3.343, 14.732, 10.21], [1.114, 10.931, 11.284], [1.114, 12.902, 8.647], [1.114, 14.008, 12.491], [3.343, 0.271, 12.368], [1.114, 16.856, 9.031], [3.343, 10.704, 13.587], [3.343, 9.552, 9.319], [1.114, 7.575, 12.081], [1.114, 2.396, 11.19], [3.343, 6.196, 10.116], [3.343, 3.119, 8.909], [3.343, 4.225, 12.753], [1.114, 6.423, 7.812], [3.343, 10.266, 17.97], [1.114, 6.465, 19.044], [1.114, 8.437, 16.407], [1.114, 9.542, 20.251], [3.343, 12.933, 20.129], [1.114, 12.39, 16.792], [3.343, 6.239, 21.348], [3.343, 5.086, 17.079], [1.114, 3.11, 19.841], [1.114, 15.057, 18.95], [3.343, 1.731, 17.876], [3.343, 15.781, 16.669], [3.343, 16.886, 20.513], [1.114, 1.957, 15.573]], "layer": [0, 0, 0, 0, 0, 0, 0, 0, 0, 0, 0, 0, 0, 0, 1, 1, 1, 1, 1, 1, 1, 1, 1, 1, 1, 1, 1, 1]}, "structure": {"lattice_angstrom": [[4.4033, 0.0, 0.0], [0.0, 17.0036, 0.0], [0.0, 0.0, 29.16]], "symbols": ["La", "La", "I", "I", "I", "I", "I", "I", "I", "La", "La", "I", "I", "I", "La", "La", "I", "I", "I", "I", "I", "I", "I", "La", "La", "I", "I", "I"], "positions_angstrom": [[3.302, 14.667, 10.449], [1.101, 10.859, 11.389], [1.101, 12.892, 8.792], [1.101, 13.897, 12.709], [3.302, 0.273, 12.521], [1.101, 16.748, 9.175], [3.302, 10.602, 13.707], [3.302, 9.528, 9.395], [1.101, 7.568, 12.181], [1.101, 2.422, 11.359], [3.302, 6.183, 10.194], [3.302, 3.102, 9.063], [3.302, 4.282, 12.874], [1.101, 6.409, 7.907], [3.302, 10.149, 17.803], [1.101, 6.387, 18.969], [1.101, 8.288, 16.289], [1.101, 9.468, 20.099], [3.302, 12.826, 19.988], [1.101, 12.297, 16.641], [3.302, 6.161, 21.256], [3.302, 5.002, 16.982], [1.101, 3.042, 19.767], [1.101, 14.907, 18.713], [3.302, 1.711, 17.774], [3.302, 15.676, 16.454], [3.302, 16.681, 20.37], [1.101, 1.968, 15.455]], "layer": [0, 0, 0, 0, 0, 0, 0, 0, 0, 0, 0, 0, 0, 0, 1, 1, 1, 1, 1, 1, 1, 1, 1, 1, 1, 1, 1, 1]}, "notes_on_the_results": {"warnings": ["These spins may be false, since r²SCAN can give spins, and with them a band gap, to a metal that has neither."]}, "run_times": ["r²SCAN+rVV10 single points, 2 runs (14 atoms): 25 to 82 s each on 16 vCPUs (AMD EPYC).", "r²SCAN+rVV10 relaxation of the lattice in the DFT code, 3 runs (28 atoms): 781 to 4,452 s each on 16 vCPUs (AMD EPYC, Intel Xeon).", "r²SCAN+rVV10 relaxation, 3 runs (14 to 28 atoms): 127 to 648 s each on 16 vCPUs (AMD EPYC).", "r²SCAN+rVV10 single points, 90 runs (28 atoms): 101 to 1,169 s each on 16 vCPUs (AMD EPYC, Intel Xeon).", "r²SCAN+rVV10 band edges, 4 runs (14 to 28 atoms): 71 to 1,172 s each on 16 vCPUs (AMD EPYC, Intel Xeon).", "HSE06 band edges (14 atoms): 3,965 s on 16 vCPUs (AMD EPYC).", "a step, with no result as it stopped with an error, 2 runs: 33 to 35 s each on 16 vCPUs (Intel Xeon)."]}